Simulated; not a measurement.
{"formula": "Ag4ZnGa", "space_group": "Pmm2", "property": "Bader charges", "method": {"name": "r²SCAN, with Bader's analysis of the density", "program": "our DFT code", "known_error": "In our tests on over 100 crystals, our DFT code's and VASP's mean charges of an element differed by 0.01 e in the median, and by about 0.3 e at most, in perchlorates, where our DFT code's match a calculation with all the electrons."}, "notes": ["Sites are numbered by element in the order of the structure's list, and are given only where an element's atoms differ by 0.05 e or more.", "A Bader charge is not an oxidation state: in a salt it's usually smaller, and in an alloy it also counts how the atoms share the space.", "Our own script averages the atoms' charges, and gives any maximum of the density on a bond between two like atoms of a non-metal or metalloid to those atoms.", "Electrons between the atoms, as in an electride, count as an atom's unless the density has a maximum there."], "caution": "The crystal's structure or ground state is in some doubt; see the notes after the results.", "values": {"mean_charges_e": {"Ag": -0.12, "Zn": 0.26, "Ga": 0.21}, "charges_of_unlike_sites_e": {"Ag1": -0.17, "Ag2": -0.16, "Ag3": -0.06, "Ag4": -0.07}, "mean_basin_volumes_Å3": {"Ag": 17.5, "Zn": 14.1, "Ga": 15.6}}, "structure": {"cell": {"a": 2.842, "b": 4.492, "c": 7.812}, "sites": [["Ag", "1a", 0, 0, 0], ["Ag", "1b", 0, 0.5, 0.498], ["Ag", "1c", 0.5, 0, 0.6614], ["Ag", "1d", 0.5, 0.5, 0.1699], ["Zn", "1a", 0, 0, 0.3315], ["Ga", "1b", 0, 0.5, 0.8323]], "relaxed_in": "r²SCAN", "starting_structure": "a calculated one from the Alexandria database"}, "ground_state": {"method": "r²SCAN", "program": "our DFT code", "energy_above_hull_meV_per_atom": 34, "magnetic_order": "none"}, "notes_on_the_results": {"notes": ["The remaining notes are on the crystal's structure and ground state.", "The crystal lies 34 meV per atom above another structure of this formula, one from Alexandria in space group Pnma."]}, "run_times": {"this_property": ["Our DFT code, r²SCAN single point with Bader charges (6 atoms, 900 k-points): 58 s on 4 vCPUs (Intel Xeon)."]}}